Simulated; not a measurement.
{"material": "amorphous SiO₂/largely crystalline HfO₂ with an oxide layer of 50% Ag and 50% Tl", "family": "dipole layers between amorphous silica and largely crystalline hafnia", "design": {"dopant": "Ag", "codopant": "Tl", "share": 50}, "added_cations_1e14_per_cm2": {"Ag": 3.63, "Tl": 3.63}, "method": "Learned potentials made this structure. NEP89 quenched the two films, and PET-MAD relaxed them, and then, with every mass set to 25 u, melted the middle of the stack at 5000 K, held it at 3200 K for 4.5 ps, cooled it to 1400 K in 9 ps and then to 100 K, and relaxed it. r²SCAN at 500 eV (PAW, Γ point, dipole correction) then relaxed it for up to 12 steps, towards 0.12 eV/Å. Atoms tagged 0 stayed where the potentials put them, and those tagged 2 moved as one body. The undoped stacks' and crystalline oxides' values were calculated beforehand in the DFT code, with the same PAW files. A threshold shift is the vacuum step of a blank, which is the same stack with a layer of HfO₂, less this stack's.", "check_against_measurements": "This method missed its check: for six elements, differences between mean shifts were 0.32 V off, where 0.25 was allowed and predicting no change gives 0.44. That supports a large change's direction, and not its size. The other quantities are unchecked. No measured shift was compared for Ag. No measured shift was compared for Tl.", "limits": "There is no silicon channel, gate metal or fixed charge, and the layer was put at the interface by hand. The potentials have no explicit long-range electrostatics. PET-MAD's energies favour large dipoles more than r²SCAN's do, so it probably exaggerates differences between layers. The slab's free faces can set its gap. The melt's height is fixed by an assumed volume for each oxide, which the added thickness mostly repeats.", "note": "This is one small glass. Its step scatters from glass to glass by 0.6 to 1.2 V, depending on the layer, so only the mean of many is a prediction. A state's shares are as the DFT code divides it among the atoms, and another division would give other shares.", "zero_of_the_shifts": "The blank only adds HfO₂ to HfO₂, which should shift nothing, yet its vacuum step lies 0.26 ± 0.05 V from that of the stack with no layer, for an unknown cause. So the zero of these shifts is unsure by about that much, and those from the blank were mostly more negative than the measured ones.", "threshold_shift_of_all_cells_V": {"mean": -0.949, "standard_error": 0.081, "cells": 123, "mean_from_the_stack_with_no_layer": -0.672}, "r2SCAN": {"vacuum_step_hafnia_less_silica_eV": -1.017, "slab_gap_eV": 2.111, "highest_filled_state_shares": {"Si": 0.01, "O": 0.44, "Hf": 0.03, "Ag": 0.46, "Tl": 0.06}, "lowest_empty_state_shares": {"Si": 0.0, "O": 0.33, "Hf": 0.29, "Ag": 0.27, "Tl": 0.1}, "threshold_shift_V": 0.396, "largest_force_left_eV_per_angstrom": 0.165, "dopants": {"Ag": {"effective_coordination_number": 2.87, "oxygen_bond_angstrom": 2.236, "share_of_its_oxygens_on_Si": 0.4, "share_of_its_oxygens_on_Hf": 0.9}, "Tl": {"effective_coordination_number": 4.46, "oxygen_bond_angstrom": 2.788, "share_of_its_oxygens_on_Si": 0.68, "share_of_its_oxygens_on_Hf": 0.58}}, "Si_O_Si_bridges": 41, "oxygens_on_one_Si": 14, "O_O_bonds": 0}, "structure_from_the_learned_potentials": {"cell_angstrom": [10.5, 10.5, 29.0], "elements": "Si O O Si Si O O O O Si O O O Si O Si O Si O O O O Si O Si Si Si Si O O Si O O O Si Si Si Si O O O O Si O O O Si O O O O O O O O Si O O O O O O O O O Si O Si O Si O Si O O O Hf O O Hf O Hf Hf Hf O O Hf Hf O Hf O O O Hf O Hf O O O O O Hf Hf O O Hf O Hf O O O O O O Hf Hf O O Hf O O O O O Hf O Hf O O O Hf O Hf O O O Hf Hf O O Hf O O O O Ag Tl Ag Ag Tl Tl Ag O Tl O O O", "tags": "011110101110101011011100011100110011010010000101001111111101111000100001212211212121211222211211112122212211112111122122121122222212211212112121111111111111", "positions_angstrom": [[6.169, 8.598, 8.611], [0.348, 10.299, 11.929], [9.965, 3.185, 9.816], [9.458, 0.632, 11.68], [7.91, 6.076, 11.774], [3.147, 6.063, 6.852], [2.711, 3.744, 13.799], [7.966, 6.501, 6.109], [5.474, 8.288, 10.015], [8.811, 9.813, 13.907], [8.469, 3.032, 15.471], [3.481, 0.656, 8.272], [6.412, 5.695, 11.24], [1.668, 5.991, 7.542], [4.163, 8.326, 12.282], [1.436, 3.488, 6.243], [1.941, 8.884, 13.748], [2.898, 2.133, 13.92], [7.749, 8.847, 8.803], [9.57, 0.615, 14.407], [4.96, 1.278, 10.313], [1.075, 7.716, 11.589], [9.06, 3.06, 6.589], [9.16, 4.525, 7.233], [2.323, 1.757, 8.46], [9.9, 3.593, 11.382], [4.863, 5.347, 11.576], [1.382, 7.907, 9.972], [2.502, 4.258, 5.23], [5.231, 5.897, 5.452], [8.955, 7.95, 9.451], [8.763, 4.712, 11.503], [0.892, 1.212, 8.981], [1.892, 6.64, 9.022], [4.078, 7.938, 10.721], [7.464, 3.399, 16.652], [6.396, 6.218, 6.596], [0.71, 8.89, 12.71], [6.425, 4.864, 7.533], [9.197, 1.808, 7.622], [7.91, 6.32, 13.35], [5.918, 7.503, 7.452], [6.14, 3.351, 6.956], [2.119, 2.193, 6.907], [5.834, 2.175, 8.026], [2.849, 2.698, 9.706], [3.899, 4.96, 5.879], [2.815, 8.702, 10.009], [10.445, 3.09, 5.648], [4.702, 3.563, 6.207], [1.55, 6.054, 13.796], [1.574, 1.539, 14.629], [0.75, 4.146, 12.075], [0.267, 3.985, 14.741], [3.924, 6.305, 10.646], [3.88, 2.372, 10.938], [4.627, 3.769, 11.281], [9.085, 0.7, 10.093], [7.493, 2.953, 6.074], [0.798, 5.597, 18.749], [8.512, 7.323, 10.886], [10.477, 8.605, 9.488], [3.265, 1.722, 12.317], [9.209, 6.753, 8.44], [0.376, 6.528, 6.622], [5.028, 0.92, 8.69], [8.253, 10.307, 12.415], [9.854, 1.72, 9.105], [5.696, 10.062, 8.19], [9.309, 6.097, 6.992], [1.32, 4.409, 7.603], [1.282, 4.484, 13.595], [7.438, 10.131, 21.952], [9.856, 8.579, 13.591], [2.184, 2.396, 23.718], [5.688, 3.767, 22.243], [3.858, 5.481, 19.074], [7.66, 9.347, 14.911], [3.94, 6.35, 23.345], [2.318, 8.102, 19.902], [2.188, 3.766, 22.245], [7.039, 1.682, 19.623], [9.187, 9.017, 22.245], [5.568, 0.089, 16.428], [5.691, 5.205, 23.769], [4.947, 1.987, 16.737], [0.383, 7.295, 19.495], [7.436, 7.605, 21.761], [0.44, 6.352, 23.345], [0.435, 7.604, 21.761], [9.188, 7.647, 23.718], [5.025, 1.726, 18.851], [10.309, 2.085, 15.574], [5.69, 10.455, 23.768], [0.308, 2.847, 19.396], [3.511, 3.257, 17.423], [4.494, 5.72, 13.102], [7.17, 2.017, 17.524], [2.185, 7.645, 23.72], [1.083, 0.971, 19.182], [2.187, 9.016, 22.247], [7.44, 6.352, 23.344], [3.933, 7.604, 21.762], [9.267, 9.052, 20.168], [0.438, 1.103, 23.343], [0.438, 10.13, 21.955], [10.042, 10.41, 18.795], [5.984, 3.589, 15.994], [9.059, 1.564, 19.57], [7.312, 10.316, 18.917], [0.434, 2.354, 21.759], [0.18, 2.82, 17.411], [9.398, 0.404, 16.937], [7.462, 10.2, 16.817], [7.622, 5.122, 19.533], [9.188, 10.455, 23.769], [3.931, 2.354, 21.759], [3.15, 7.205, 13.693], [0.44, 4.881, 21.956], [2.189, 10.454, 23.769], [2.129, 3.483, 20.14], [5.685, 2.397, 23.714], [9.158, 3.953, 20.164], [4.148, 7.284, 19.784], [2.191, 5.204, 23.77], [3.938, 1.103, 23.343], [9.185, 2.397, 23.714], [3.938, 4.88, 21.955], [5.686, 7.646, 23.717], [9.188, 3.768, 22.243], [9.505, 2.199, 12.159], [7.439, 1.103, 23.342], [3.937, 10.13, 21.955], [7.386, 8.277, 17.461], [0.276, 8.621, 18.029], [5.687, 9.018, 22.244], [3.948, 3.482, 19.356], [7.433, 2.356, 21.758], [6.016, 3.715, 20.068], [7.393, 8.263, 19.519], [9.189, 5.205, 23.769], [6.187, 6.554, 19.432], [7.439, 4.882, 21.953], [4.164, 1.751, 14.834], [5.403, 7.929, 16.775], [2.09, 9.639, 16.413], [3.655, 5.346, 16.579], [6.147, 6.813, 14.451], [6.856, 3.29, 13.473], [5.452, 10.39, 13.192], [0.811, 5.018, 16.732], [5.509, 8.833, 20.156], [9.197, 6.704, 15.565], [8.818, 6.695, 19.507], [7.822, 4.612, 17.629], [3.874, 7.304, 15.506]]}, "structure_after_r2SCAN": {"cell_angstrom": [10.5, 10.5, 29.0], "elements": "Si O O Si Si O O O O Si O O O Si O Si O Si O O O O Si O Si Si Si Si O O Si O O O Si Si Si Si O O O O Si O O O Si O O O O O O O O Si O O O O O O O O O Si O Si O Si O Si O O O Hf O O Hf O Hf Hf Hf O O Hf Hf O Hf O O O Hf O Hf O O O O O Hf Hf O O Hf O Hf O O O O O O Hf Hf O O Hf O O O O O Hf O Hf O O O Hf O Hf O O O Hf Hf O O Hf O O O O Ag Tl Ag Ag Tl Tl Ag O Tl O O O", "tags": "011110101110101011011100011100110011010010000101001111111101111000100001212211212121211222211211112122212211112111122122121122222212211212112121111111111111", "positions_angstrom": [[6.169, 8.598, 8.611], [0.406, 10.258, 11.866], [9.927, 3.197, 9.796], [9.521, 0.597, 11.645], [7.87, 6.057, 11.784], [3.147, 6.063, 6.852], [2.743, 3.71, 13.732], [7.966, 6.501, 6.109], [5.47, 8.27, 10.008], [8.864, 9.741, 13.795], [8.543, 2.866, 15.356], [3.481, 0.656, 8.272], [6.411, 5.628, 11.197], [1.668, 5.991, 7.542], [4.167, 8.281, 12.286], [1.436, 3.488, 6.243], [1.974, 8.853, 13.708], [2.975, 2.113, 13.88], [7.749, 8.847, 8.803], [9.654, 0.537, 14.261], [4.979, 1.278, 10.303], [1.089, 7.665, 11.55], [9.06, 3.06, 6.589], [9.16, 4.525, 7.233], [2.323, 1.757, 8.46], [9.924, 3.599, 11.364], [4.863, 5.328, 11.575], [1.387, 7.907, 9.956], [2.502, 4.258, 5.23], [5.231, 5.897, 5.452], [8.949, 7.942, 9.458], [8.76, 4.678, 11.614], [0.892, 1.212, 8.981], [1.892, 6.64, 9.022], [4.076, 7.911, 10.725], [7.628, 3.312, 16.579], [6.396, 6.218, 6.596], [0.772, 8.852, 12.661], [6.425, 4.864, 7.533], [9.197, 1.808, 7.622], [7.746, 6.39, 13.341], [5.918, 7.503, 7.452], [6.14, 3.351, 6.956], [2.119, 2.193, 6.907], [5.834, 2.175, 8.026], [2.863, 2.698, 9.696], [3.899, 4.96, 5.879], [2.825, 8.696, 10.002], [10.445, 3.09, 5.648], [4.702, 3.563, 6.207], [1.569, 6.013, 13.773], [1.698, 1.471, 14.622], [0.804, 4.151, 11.984], [0.266, 3.852, 14.592], [3.928, 6.28, 10.639], [3.891, 2.359, 10.927], [4.629, 3.746, 11.297], [9.101, 0.687, 10.075], [7.493, 2.953, 6.074], [1.214, 5.738, 18.446], [8.504, 7.274, 10.877], [10.47, 8.6, 9.487], [3.29, 1.671, 12.287], [9.209, 6.753, 8.44], [0.376, 6.528, 6.622], [5.028, 0.92, 8.69], [8.286, 10.269, 12.331], [9.854, 1.72, 9.105], [5.696, 10.062, 8.19], [9.309, 6.097, 6.992], [1.32, 4.409, 7.603], [1.318, 4.447, 13.523], [7.656, 9.984, 21.842], [9.885, 8.501, 13.47], [2.403, 2.248, 23.608], [5.907, 3.62, 22.132], [4.078, 5.325, 19.143], [7.724, 9.255, 14.792], [4.158, 6.203, 23.235], [2.551, 8.076, 19.794], [2.406, 3.618, 22.135], [7.171, 1.527, 19.531], [9.406, 8.87, 22.135], [5.687, 0.07, 16.295], [5.909, 5.058, 23.658], [5.064, 1.95, 16.644], [0.606, 7.261, 19.366], [7.655, 7.458, 21.651], [0.658, 6.205, 23.235], [0.654, 7.457, 21.65], [9.406, 7.499, 23.608], [5.178, 1.524, 18.801], [10.421, 1.951, 15.488], [5.908, 10.308, 23.658], [0.49, 2.615, 19.314], [3.657, 3.128, 17.429], [4.504, 5.722, 13.1], [7.27, 1.982, 17.483], [2.403, 7.498, 23.61], [1.188, 0.739, 19.006], [2.406, 8.869, 22.136], [7.658, 6.205, 23.234], [4.151, 7.457, 21.652], [9.456, 8.906, 20.052], [0.656, 0.955, 23.233], [0.656, 9.982, 21.844], [10.045, 10.287, 18.627], [6.13, 3.596, 15.981], [9.204, 1.463, 19.501], [7.571, 10.16, 18.776], [0.652, 2.206, 21.648], [0.292, 2.693, 17.336], [9.428, 0.301, 16.781], [7.509, 10.036, 16.676], [7.871, 4.989, 19.428], [9.406, 10.308, 23.658], [4.15, 2.206, 21.649], [3.166, 7.192, 13.766], [0.658, 4.734, 21.845], [2.407, 10.307, 23.659], [2.29, 3.332, 20.025], [5.904, 2.25, 23.604], [9.43, 3.859, 20.058], [4.371, 7.173, 19.668], [2.409, 5.057, 23.66], [4.157, 0.956, 23.233], [9.404, 2.25, 23.604], [4.157, 4.733, 21.845], [5.904, 7.499, 23.606], [9.407, 3.62, 22.132], [9.574, 2.173, 12.124], [7.657, 0.956, 23.231], [4.156, 9.982, 21.845], [7.434, 8.106, 17.319], [0.471, 8.59, 17.912], [5.906, 8.87, 22.134], [4.145, 3.298, 19.326], [7.652, 2.209, 21.648], [6.253, 3.541, 19.948], [7.594, 8.1, 19.377], [9.408, 5.058, 23.658], [6.41, 6.393, 19.355], [7.657, 4.735, 21.842], [4.29, 1.807, 14.759], [5.598, 7.529, 16.49], [2.62, 9.63, 17.184], [3.254, 5.524, 16.984], [6.186, 5.426, 14.622], [7.089, 2.825, 13.245], [5.439, 10.24, 13.189], [0.538, 4.963, 16.598], [5.737, 8.706, 20.043], [9.2, 6.683, 15.267], [9.065, 6.562, 19.345], [8.092, 4.514, 17.52], [3.767, 7.262, 15.605]]}, "run_times": ["melt and quench of 2 cells with the learned potential PET-MAD, 64 runs (156 atoms): 1,989 to 6,281 s each on 4 vCPUs (AMD EPYC, Intel Xeon).", "r²SCAN relaxation, 124 runs (156 atoms): 122 to 889 s each on 16 vCPUs (AMD EPYC, Intel Xeon).", "HSE06 single point, 4 runs (156 atoms): 450 to 810 s each on 16 vCPUs (AMD EPYC, Intel Xeon)."]}